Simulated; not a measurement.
{"formula": "CdSe2", "space_group": "Pa-3", "property": "lattice thermal conductivity", "of": {"temperature_K": 600}, "method": {"name": "the phonons' Boltzmann equation with three-phonon, four-phonon and isotope scattering, and wave-like tunnelling between branches, on forces from r²SCAN+rVV10", "program": "The DFT code, phono3py 4.13 and FourPhonon 1.3, with our own scripts for the force constants", "known_error": "In our tests near 300 K, some in PBEsol, crystals that were too anharmonic for this method or had imaginary modes came out at 0.3 to 4 times the measured value."}, "notes": ["Wavevectors q are in the reciprocal axes of the conventional cell."], "caution": "Some of these results are doubtful; see the notes after them.", "values": {"conductivity_W_per_m_K": null}, "structure": {"cell": {"a": 6.639}, "sites": [["Cd", "4a", 0, 0, 0], ["Se", "8c", 0.397, 0.397, 0.397]], "relaxed_in": "r²SCAN+rVV10", "starting_structure": "a calculated one from the Materials Project"}, "ground_state": {"method": "r²SCAN+rVV10", "program": "dft", "energy_above_hull_meV_per_atom": 18, "magnetic_order": "none"}, "notes_on_the_results": {"notes": ["The conductivity isn't settled, since in displacements as large as thermal motion's at 600 K the cubic forces are 30.6% of the harmonic ones, and we trust force constants of the lattice at rest only up to 30%. The fitted force constants give no imaginary phonon.", "Its phonons' widths are on average 11.4% of their frequencies, where we trust this perturbation theory only up to 8%. Without four-phonon scattering, whose calculated rates are unsure once they are so high, the mean width would be 6.5%. The solution itself came to 0.92 W/(m K), as a mean over directions. That and the figures below may be far off, and count as no values. In our tests, crystals that were too anharmonic mostly came out at 0.4 to 0.9 times their measured conductivities, but CuI at 4 times. The force constants were fitted to the forces in 62 randomly displaced supercells, with Born charges found by perturbation theory with r²SCAN.", "The heat capacity is 1.68 MJ/(m³ K). In displacements as large as classical thermal motion's, the cubic forces are 31% of the harmonic ones. The strongest bonds set that figure, which says little of a loosely held atom. Over all the modes, most of which carry little heat, the phonons' widths are on average 11.4% of their frequencies, and would be 6.5% without four-phonon scattering. Four-phonon collisions make 20% of the scattering of those that carry the heat.", "Half of the heat is carried by phonons below 30 cm⁻¹, and nine tenths below 92, in a spectrum that reaches 272 and whose widest gap runs from 169 to 271. Half is carried by free paths of over 11 nm, in modes that hold 0.70% of the heat capacity. Half is carried by phonons that are faster than 1.8 km/s, and half by those that live longer than 6.3 ps. These medians follow whichever modes still carry the heat, so more scattering can raise them.", "By frequency, in steps of 20 cm⁻¹ from zero, the shares of the heat are 24, 36, 13, 12, 5 and 4%, with 4% above 120. By branch, counted from the lowest at each wavevector, the first 6 carry 21, 25, 17, 1, 4 and 4%, and the other 30 together 29%.", "These are the 8 modes with the largest shares of the heat on this mesh of 729 wavevectors, each with its number of equivalent wavevectors, its frequency, speed and lifetime, and their joint share: branch 3 at q = (1/9, 1/9, 0), ×12, 30 cm⁻¹, 3.6 km/s, 12 ps, 8.6%; branch 1 at q = (1/9, 0, 0), ×6, 11 cm⁻¹, 1.9 km/s, 69 ps, 8.1%; branch 2 at q = (1/9, 0, 0), ×6, 11 cm⁻¹, 1.9 km/s, 60 ps, 7.1%; branch 2 at q = (1/9, 1/9, 0), ×12, 15 cm⁻¹, 1.8 km/s, 33 ps, 6.1%; branch 3 at q = (1/9, 0, 0), ×6, 21 cm⁻¹, 3.8 km/s, 11 ps, 4.8%; branch 6 at q = (2/9, 1/9, 1/9), ×24, 51 cm⁻¹, 3.0 km/s, 3.5 ps, 2.7%; branch 3 at q = (1/9, 1/9, 1/9), ×8, 37 cm⁻¹, 3.6 km/s, 6.4 ps, 2.7%; branch 2 at q = (2/9, 1/9, 0), ×12, 23 cm⁻¹, 1.6 km/s, 16 ps, 1.7%. The modes nearest Γ also stand for the longer waves that the mesh misses, so their shares, and those of the lowest frequencies, depend on the mesh. The four-phonon rates are sampled at random, so the lifetime and share of a mode that is scattered mostly that way can be far off.", "It would be 19% higher without four-phonon scattering, the same with one isotope of each element, and 1% higher by relaxation times. Tunnelling between modes gives 28% of it, or 0.26 W/(m K), which is left out of the shares of the heat above. Our own correction for the longest sound waves, which phono3py's mesh samples poorly, gives 11% of the conductivity. In grains of 100 nm, whose walls scatter every phonon, it is 0.77 W/(m K), or 84% as much. That includes 0.26 W/(m K) of tunnelling, which was calculated again with the walls' scattering added to the modes' widths. Of the heat in those grains, tunnelling aside, half is carried below 37 cm⁻¹ and nine tenths below 102, and the lowest three branches carry 53%. Tunnelling isn't calculated again for the mean values without four-phonon scattering and with one isotope of each element, but is held at 0.26 W/(m K).", "By the fitted force constants, the lowest optical mode at Γ is 41 cm⁻¹, with 76% of its kinetic energy on Cd and 24% on Se; and the lowest mode of the waves that double the cell, at X, is 37 cm⁻¹, moving the atoms mostly across the wavevector, with 63% of its kinetic energy on Cd and 37% on Se. Under 40 cm⁻¹ the fit can be off by tens of cm⁻¹, and can hide a weak instability. A mode can be low because its atoms are heavy, so these shares needn't show which atom is held most loosely.", "At 600 K its phonons are strongly damped. Heat then also shifts their frequencies, which is left out, and can change the value by a third or more.", "A separate calculation of its harmonic spectrum, by frozen waves, found no imaginary mode at its own wavevectors.", "The remaining notes are on the crystal's structure and ground state.", "At its size, the gap in r²SCAN+rVV10 is typically 20 to 40% too narrow, by our tests, and can be under half the real one."]}, "run_times": {"this_property": ["Drawing of randomly displaced supercells: 1 s on 4 vCPUs (Intel Xeon).", "r²SCAN+rVV10 single point, 45 runs: from 21 s (36 atoms, 2×2×2 k-mesh) to 3.4 min (60 atoms, 12 k-points) on 4 vCPUs, summing to 44 min.", "r²SCAN+rVV10 single point, 4 runs (60 atoms): from 3 s (2×2×2 k-mesh) to 4 s (9 k-points) on one H100 GPU, summing to 13 s.", "r²SCAN+rVV10 single point, 17 runs: from 9 s (48 atoms, 4 k-points) to 80 s (60 atoms, 2×2×2 k-mesh) on 16 vCPUs, summing to 6.0 min.", "r²SCAN DFPT permittivity and Born charges with their ground state (12 atoms, 5×5×5 k-mesh, further k-points of its own for the field's response): 85 s on 4 vCPUs (Intel Xeon 6975P-C).", "phono3py and FourPhonon, phonon Boltzmann transport with three-phonon scattering and randomly sampled four-phonon processes, after a fit of force constants to given forces (12 atoms, 729 three-phonon q-points): 90 s on 16 vCPUs (AMD EPYC).", "Together these used 5.0 vCPU-hours and 13 s of an H100."]}}